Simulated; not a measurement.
{"formula": "BaFeAgP", "space_group": "P4/nmm", "property": "Bader charges", "method": {"name": "r²SCAN, with Bader's analysis of the density", "program": "our DFT code", "known_error": "In our tests on over 100 crystals, our DFT code's and VASP's mean charges of an element differed by 0.01 e in the median, and by about 0.3 e at most, in perchlorates, where our DFT code's match a calculation with all the electrons."}, "notes": ["A Bader charge is not an oxidation state: in a salt it's usually smaller, and in an alloy it also counts how the atoms share the space.", "Our own script averages the atoms' charges, and gives any maximum of the density on a bond between two like atoms of a non-metal or metalloid to those atoms.", "Electrons between the atoms, as in an electride, count as an atom's unless the density has a maximum there.", "The remaining notes are on the crystal's structure and ground state.", "r²SCAN puts the magnetic metals Cr, Fe and Co too low in energy beside many of their compounds, so one that has been made can seem unstable, most of all where that element is among its competing phases.", "In square sheets of Fe in tetrahedra, r²SCAN gives moments that are too large, and often a gap. Real crystals with such sheets are mostly metals, with smaller moments or, as in FeSe and LiFeAs, no magnetic order.", "r²SCAN can give a metal moments that are too large, or that the real one lacks, and can choose the wrong order."], "caution": "The crystal's structure or ground state is in some doubt; see the notes after the results.", "values": {"mean_charges_e": {"Ba": 1.23, "Fe": 0.5, "Ag": -0.42, "P": -1.3}, "mean_basin_volumes_Å3": {"Ba": 27.5, "Fe": 12.1, "Ag": 26.9, "P": 24.0}}, "structure": {"origin_choice": 2, "cell": {"a": 3.916, "c": 11.804}, "sites": [["Ba", "2c", 0.25, 0.25, 0.2526], ["Fe", "2a", 0.75, 0.25, 0], ["Ag", "2b", 0.75, 0.25, 0.5], ["P", "2c", 0.25, 0.25, 0.8945]], "relaxed_in": "r²SCAN", "starting_structure": "a calculated one from the Alexandria database"}, "ground_state": {"method": "r²SCAN", "program": "our DFT code", "energy_above_hull_meV_per_atom": 103, "magnetic_order": "antiferromagnetic"}, "notes_on_the_results": {"notes": ["The remaining notes are on the crystal's structure and ground state.", "In its magnetic order, a distortion strains the crystal by up to 0.9%, which is averaged out in the structure that is given."]}, "run_times": {"this_property": ["Our DFT code, r²SCAN single point with Bader charges (16 atoms, 243 k-points, spin-polarised): 1.9 min on 16 vCPUs (AMD EPYC)."]}}